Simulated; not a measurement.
{"formula": "CaTiVIr2", "space_group": "I-4m2", "property": "magnetic ground state among collinear orders", "method": {"name": "r²SCAN", "program": "dft", "known_error": "On metals of V to Ni other than oxides and halides in our tests, it told rightly whether a magnet has a net moment or is an antiferromagnet in 82 of 96, made strong magnets' net moments 14% too large on average, and gave moments to 13 of 22 that have no magnetic order. Its competing phases and elements may have used any of our builds. Put on one zero, their energies agreed within 0.13 meV per atom in nine of ten, but about one magnetic run in fifty ended in another state."}, "notes": ["The values leave out spin–orbit coupling."], "values": {"magnetic_order": "none", "kind_of_order_is_decided_in_this_method": true, "net_moment_μB_per_formula_unit": 0.0}, "structure": {"cell": {"a": 4.23, "c": 10.442}, "sites": [["Ca", "2a", 0, 0, 0], ["Ti", "2c", 0, 0.5, 0.25], ["V", "2d", 0, 0.5, 0.75], ["Ir", "4e", 0, 0, 0.3761]], "relaxed_in": "r²SCAN", "starting_structure": "a calculated one from the Alexandria database"}, "ground_state": {"method": "r²SCAN", "program": "dft", "energy_above_hull_meV_per_atom": 39}, "notes_on_the_results": {"notes": ["No lower state came from starting with parallel or opposed spins. The first, coarse run had moments, which died in the relaxation."]}}